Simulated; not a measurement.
{"formula": "Ca2Mn(AsO4)2·2H2O", "space_group": "P-1", "property": "relaxed structure and formation energy", "method": {"name": "r²SCAN+U (U = 1.7 eV on Mn)", "program": "dft", "known_error": "On oxides and halides with a U in our tests, it missed measured formation enthalpies by 0.03 eV per atom and volumes by 1% on average. Its competing phases and elements may have used any of our builds. Put on one zero, their energies agreed within 0.13 meV per atom in nine of ten, but about one magnetic run in fifty ended in another state."}, "notes": ["A learned potential took the relaxation's first steps, and DFT finished it. No distortion of lower symmetry was looked for, except any that an order of spins or orbitals brings, so the crystal may be unstable against one.", "The hull is built from a list of measured and predicted phases of these elements, in the same method. Most of those were relaxed by a learned potential and then loosely by DFT, which in a few left the potential's cell as it was.", "The energies of the metals with a U, and of O₂, F₂ and Cl₂, each have a shift that is fitted to measured formation enthalpies.", "The formation energy leaves out zero-point energy, which matters with so much hydrogen.", "A label such as H1 counts that element's sites, in the structure's order.", "Its gap is called direct or indirect in the zone of the magnetic cell, which is twice as large as the crystal's primitive cell and folds its bands.", "In our tests on oxides of divalent Mn or Ni, the gap in r²SCAN with a U was mostly too narrow, by up to 1.8 eV.", "r²SCAN+U can choose the wrong magnetic order, or give one to a crystal that really has none."], "values": {"formation_energy_eV_per_atom": -1.967, "energy_above_hull_meV_per_atom": 0, "band_gap_eV": 3.17, "gap_is_direct": true, "least_direct_gap_eV": 3.17, "density_g_per_cm3": 3.62, "volume_Å3_per_atom": 10.84, "magnetic_order": "antiferromagnetic", "kind_of_order_is_decided_in_this_method": true, "net_moment_μB_per_formula_unit": 0.0, "dimensions_of_bonding": 3, "is_polar": false, "nearest_neighbours_Å": {"H–O": 0.99, "As–O": 1.67, "Mn–O": 2.12, "Ca–O": 2.33}, "neighbours": {"Ca": "8 O (7 at 2.33 to 2.51 and 1 at 2.91 Å)", "Mn": "6 O (2 at 2.12, 2 at 2.21 and 2 at 2.27 Å) [MnO₆ octahedron, angles 83 to 97°]", "H1": "1 O at 0.99 Å, facing 1 O at 1.80 Å (O–H···O 162°)", "H2": "1 O at 1.00 Å, facing 1 O at 1.63 Å (O–H···O 166°)", "As": "4 O (1 at 1.67, 2 at 1.70 and 1 at 1.71 Å) [AsO₄ tetrahedron, angles 102 to 114°]", "O1": "2 H at 0.99 and 1.00 Å (105° apart), 1 Mn at 2.21 Å and 1 Ca at 2.45 Å", "O2": "1 As at 1.70 Å, 1 Mn at 2.27 Å and 2 Ca at 2.48 and 2.51 Å", "O3": "1 As at 1.70 Å and 2 Ca at 2.44 and 2.49 Å", "O4": "1 H at 1.63 Å (bonded to another atom), 1 As at 1.67 Å and 1 Ca at 2.33 Å", "O5": "1 As at 1.71 Å, 1 Mn at 2.12 Å (As–O–Mn 130°) and 2 Ca at 2.47 and 2.91 Å"}, "shortest_distances_of_other_pairs_Å": {"Ca–As": 3.17, "Ca–Mn": 3.54, "Ca–Ca": 3.96}, "lowest_mixture_of_other_formulas": [{"formula": "Ca5(AsO4)3(OH)", "space_group": "P6_3", "share_of_atoms": 0.463, "formation_energy_eV_per_atom": -2.561, "structure_is_from": "the Materials Project"}, {"formula": "Mn5(HAsO4)2(AsO4)2·4H2O", "space_group": "C2/c", "share_of_atoms": 0.41, "formation_energy_eV_per_atom": -1.536, "structure_is_from": "the Materials Project"}, {"formula": "H2O", "space_group": "Cmc2_1", "share_of_atoms": 0.126, "formation_energy_eV_per_atom": -1.094, "structure_is_from": "the Materials Project"}], "energy_above_that_mixture_meV_per_atom": -12}, "measured": ["Measured: density 3.6 g/cm³ (parabrandtite, calculated from X-ray cell)."], "structure": {"cell": {"a": 5.687, "b": 5.858, "c": 6.749, "alpha": 89.9, "beta": 75.83, "gamma": 71.43}, "sites": [["Ca", "2i", 0.3265, 0.4059, 0.7632], ["Mn", "1a", 0, 0, 0], ["H", "2i", 0.0769, 0.7359, 0.3368], ["H", "2i", 0.1918, 0.0633, 0.5703], ["As", "2i", 0.3488, 0.244, 0.2369], ["O", "2i", 0.0741, 0.1553, 0.7019], ["O", "2i", 0.1146, 0.3055, 0.1091], ["O", "2i", 0.2973, 0.4745, 0.4117], ["O", "2i", 0.3778, 0.9799, 0.34], ["O", "2i", 0.3783, 0.7516, 0.9358]], "relaxed_in": "r²SCAN+U (U = 1.7 eV on Mn)", "before_relaxation": {"source": "a calculated one from the Open Quantum Materials Database", "space_group": "P-1", "cell": {"a": 5.604, "b": 5.787, "c": 6.621, "alpha": 89.72, "beta": 76.6, "gamma": 71.48}, "sites": [["Ca", "2i", 0.3273, 0.4048, 0.7673], ["Mn", "1a", 0, 0, 0], ["H", "2i", 0.0817, 0.7298, 0.3403], ["H", "2i", 0.1922, 0.0589, 0.5668], ["As", "2i", 0.3433, 0.2437, 0.2405], ["O", "2i", 0.0723, 0.1557, 0.7018], ["O", "2i", 0.1001, 0.3075, 0.1102], ["O", "2i", 0.294, 0.483, 0.4161], ["O", "2i", 0.3733, 0.973, 0.3483], ["O", "2i", 0.3842, 0.751, 0.9426]]}}, "notes_on_the_results": {"notes": ["Through its 8 O, Ca shares edges with 3 Ca, 2 Mn and 2 As, and corners with 1 Mn and 3 As. Through its 6 O, Mn shares edges with 4 Ca, and corners with 2 Ca and 4 As. Through its 4 O, As shares edges with 2 Ca, and corners with 3 Ca and 2 Mn.", "The formation energy is relative to fcc Ca, Mn's fitted energy, H₂ molecules, black As (not its usual form) and O₂'s fitted energy.", "Another structure of this formula, one from the Materials Project in space group P2_1/c, lies 3 meV per atom below the crystal, which counts as a tie, and has nearly the same volume.", "Occupations of the d shells' natural orbitals, out of 1 for each spin, with U = 1.7 eV on Mn: Mn, majority 1.00 × 3, 0.99 × 2 and minority 0.09, 0.07, 0.03, 0.02 × 2."]}, "run_times": {"relaxation_and_ground_state": ["The learned potential PET-OMat, first guess at the structure, which DFT may not use (19 atoms): 11 s on 4 vCPUs (AMD EPYC).", "r²SCAN+U single point, 14 runs (spin-polarised): from 7 s (19 atoms, 48 k-points, light settings) to 35 s (19 atoms, 210 k-points) on 16 vCPUs (Intel Xeon), summing to 3.7 min.", "r²SCAN+U single point, 2 runs (19 atoms, 36 k-points, spin-polarised, light settings): 13 to 19 s each on 4 vCPUs (Intel Xeon).", "r²SCAN+U relaxation (19 atoms, 48 k-points, spin-polarised, 7 steps): 23 s on 16 vCPUs (Intel Xeon).", "r²SCAN+U single point with band energies, 2 runs (38 atoms, 120 k-points, spin-polarised): 43 s (bands at 30 k-points) and 68 s (bands at 106 k-points) on 16 vCPUs (Intel Xeon).", "Together these used 98 vCPU-minutes."]}}